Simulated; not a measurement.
{"formula": "La2ScRh4Sb3", "space_group": "P-4m2", "property": "magnetic moments under pressure", "method": {"name": "r²SCAN, from cells of slightly less and more volume with the shape and atoms relaxed, at 0 K", "program": "dft", "known_error": "In our tests of r²SCAN on three strongly magnetic metals, the net moment's fall with pressure was within 12% of the measured one in two of them, but three times too small in YFe₂, and in 29 crystals whose d ln m/d ln V was 1 or more, another meta-GGA found no magnetic order in half, and typically differed by a factor of two in the rest."}, "notes": ["The values leave out spin–orbit coupling.", "The remaining notes are on the crystal's structure and ground state.", "The magnetic orders were compared without spin–orbit coupling, which is strong on Rh, and can change which is lowest."], "caution": "The crystal's structure or ground state is in some doubt; see the notes after the results.", "values": {"log_moment_slope_with_log_volume": 4.04, "hydrostatic_bulk_modulus_GPa": 116}, "structure": {"cell": {"a": 4.43, "c": 11.002}, "sites": [["La", "2g", 0, 0.5, 0.2606], ["Sc", "1a", 0, 0, 0], ["Rh", "1c", 0.5, 0.5, 0.5], ["Rh", "1d", 0, 0, 0.5], ["Rh", "2g", 0, 0.5, 0.865], ["Sb", "1b", 0.5, 0.5, 0], ["Sb", "2g", 0, 0.5, 0.63]], "relaxed_in": "r²SCAN", "starting_structure": "a calculated one from the Alexandria database"}, "ground_state": {"method": "r²SCAN", "program": "dft", "energy_above_hull_meV_per_atom": 44, "magnetic_order": "antiferromagnetic", "kind_of_order_is_decided_in_this_method": false}, "notes_on_the_results": {"notes": ["With 2% less and more volume (steps of 0.02 in ln V), and the shape and atoms relaxed, in the same magnetic order, the pressure changes by +2.40 and −2.22 GPa, which is a bulk modulus of 116 GPa. Each 1% of volume changes a by 0.43% and c by 0.13%.", "The integral of the spin density's size, which is 0.11 μB per atom, changes by −9.31% when squeezed and by +6.84% when stretched, so d ln m/d ln V is 4.04.", "The remaining notes are on the crystal's structure and ground state.", "The magnetic order is undecided, since the lowest states are too close to rank with confidence. DFT often gives a metal weak moments that the real one lacks, so this one's may not be real."]}, "run_times": {"this_property": ["r²SCAN relaxation in a fixed cell, 7 runs (20 atoms, 256 k-points, spin-polarised): from 3.9 min (3 steps) to 13 min (4 steps) on 16 vCPUs (Intel Xeon), summing to 44 min."]}}